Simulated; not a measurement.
{"formula": "Fe2HfIn", "space_group": "Pmma", "property": "Bader charges", "method": {"name": "r²SCAN, with Bader's analysis of the density", "program": "our DFT code", "known_error": "In our tests on over 100 crystals, our DFT code's and VASP's mean charges of an element differed by 0.01 e in the median, and by about 0.3 e at most, in perchlorates, where our DFT code's match a calculation with all the electrons."}, "notes": ["Sites are numbered by element in the order of the structure's list, and are given only where an element's atoms differ by 0.05 e or more.", "A Bader charge is not an oxidation state: in a salt it's usually smaller, and in an alloy it also counts how the atoms share the space.", "Our own script averages the atoms' charges, and gives any maximum of the density on a bond between two like atoms of a non-metal or metalloid to those atoms.", "Electrons between the atoms, as in an electride, count as an atom's unless the density has a maximum there.", "The values leave out spin–orbit coupling.", "The remaining notes are on the crystal's structure and ground state.", "r²SCAN puts the magnetic metals Cr, Fe and Co too low in energy beside many of their compounds, so one that has been made can seem unstable, most of all where that element is among its competing phases.", "r²SCAN can give a metal moments that are too large, or that the real one lacks, and can choose the wrong order."], "values": {"mean_charges_e": {"Fe": -0.42, "Hf": 1.33, "In": -0.5}, "charges_of_unlike_sites_e": {"Fe1": -0.26, "Fe2": -0.58}, "mean_basin_volumes_Å3": {"Fe": 13.6, "Hf": 16.4, "In": 23.4}}, "structure": {"cell": {"a": 4.926, "b": 3.936, "c": 6.904}, "sites": [["Fe", "2a", 0, 0, 0], ["Fe", "2f", 0.25, 0.5, 0.0986], ["Hf", "2f", 0.25, 0.5, 0.7253], ["In", "2e", 0.25, 0, 0.3666]], "relaxed_in": "r²SCAN", "starting_structure": "a calculated one from the Alexandria database"}, "ground_state": {"method": "r²SCAN", "program": "our DFT code", "energy_above_hull_meV_per_atom": 102, "magnetic_order": "antiferromagnetic"}, "run_times": {"this_property": ["Our DFT code, r²SCAN single point with Bader charges (16 atoms, 330 k-points, spin-polarised): 93 s on 16 vCPUs (Intel Xeon)."]}}